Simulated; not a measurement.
{"formula": "BaWO3(SeO3)", "space_group": "P2_1/c", "property": "electric field gradients and quadrupole couplings", "method": {"name": "r²SCAN", "program": "dft", "known_error": "In our tests on 74 crystals, 83 quadrupole couplings of various elements lay typically 10% from the measured ones, and within 25% four times in five, though small ones can be far off."}, "notes": ["The gradients are for atoms at rest. Vzz is the tensor's principal value of largest size. A coupling is the size of eQVzz/h, for the isotope's tabulated quadrupole moment Q (Stone, IAEA, INDC(NDS)-0833, 2021). A site's number counts its element's sites in the structure's order.", "Spin–orbit coupling is left out, which can move the gradients at and beside W. In our tests it moved some heavy elements' by next to nothing, and Bi's in Bi₂Se₃ by over half.", "We haven't compared a gradient at W with measurement, so the known error doesn't cover it.", "The remaining notes are on the crystal's structure and ground state.", "In a wide-gap oxide of Ti, V, Nb, Ta, Mo or W, the gap in r²SCAN is typically 0 to 15% below the measured edge of absorption, by our tests."], "values": {"sites": {"Ba": {"Vzz_1e21_V_per_m2": 5.26, "asymmetry": 0.67, "isotope": "137Ba", "quadrupole_coupling_size_MHz": 30.0, "highest_NQR_line_MHz": 16.1}, "W": {"Vzz_1e21_V_per_m2": 18.3, "asymmetry": 0.31}, "Se": {"Vzz_1e21_V_per_m2": -35.5, "asymmetry": 0.03}, "O1": {"Vzz_1e21_V_per_m2": 14.1, "asymmetry": 0.22, "Vzz_axis": "towards a neighbouring Se", "isotope": "17O", "quadrupole_coupling_size_MHz": 8.74, "highest_NQR_line_MHz": 2.6}, "O2": {"Vzz_1e21_V_per_m2": 13.6, "asymmetry": 0.42, "Vzz_axis": "towards a neighbouring Se", "isotope": "17O", "quadrupole_coupling_size_MHz": 8.39, "highest_NQR_line_MHz": 2.44}, "O3": {"Vzz_1e21_V_per_m2": 14.2, "asymmetry": 0.29, "Vzz_axis": "towards a neighbouring Se", "isotope": "17O", "quadrupole_coupling_size_MHz": 8.8, "highest_NQR_line_MHz": 2.6}, "O4": {"Vzz_1e21_V_per_m2": -1.27, "asymmetry": 0.63, "Vzz_axis": "at 58° to its shortest bond (to W)", "isotope": "17O", "quadrupole_coupling_size_MHz": 0.786, "highest_NQR_line_MHz": 0.221}, "O5": {"Vzz_1e21_V_per_m2": -1.9, "asymmetry": 0.76, "Vzz_axis": "at 31° to its shortest bond (to W)", "isotope": "17O", "quadrupole_coupling_size_MHz": 1.17, "highest_NQR_line_MHz": 0.323}, "O6": {"Vzz_1e21_V_per_m2": 1.32, "asymmetry": 0.34, "Vzz_axis": "at 80° to its shortest bond (to W)", "isotope": "17O", "quadrupole_coupling_size_MHz": 0.818, "highest_NQR_line_MHz": 0.24}}}, "structure": {"cell": {"a": 6.302, "b": 10.174, "c": 8.399, "beta": 94.8}, "sites": [["Ba", "4e", 0.2462, 0.1908, 0.0115], ["W", "4e", 0.2671, 0.5806, 0.2309], ["Se", "4e", 0.2096, 0.601, 0.8228], ["O", "4e", 0.0615, 0.0207, 0.2285], ["O", "4e", 0.0851, 0.7375, 0.7388], ["O", "4e", 0.1077, 0.6138, 0.0034], ["O", "4e", 0.3089, 0.089, 0.6976], ["O", "4e", 0.3137, 0.5889, 0.4423], ["O", "4e", 0.4939, 0.153, 0.3251]], "relaxed_in": "r²SCAN", "starting_structure": "a guess, made by putting other elements into another crystal's structure, and relaxing or resizing it with learned potentials"}, "ground_state": {"method": "r²SCAN", "program": "dft", "energy_above_hull_meV_per_atom": 0, "magnetic_order": "none"}, "notes_on_the_results": {"notes": ["By Löwdin's projections, O1's p orbital along the axis of Vzz holds 1.40 electrons, and the two across it 1.78 each on average; O2's p orbital along the axis of Vzz holds 1.40 electrons, and the two across it 1.77 each on average; O3's p orbital along the axis of Vzz holds 1.40 electrons, and the two across it 1.78 each on average. These counts move charge from anions to cations, so they compare only between sites with like neighbours, and to about 0.03 electron. In our tests such counts followed large changes of a gradient, but not always those of about 10%."]}, "run_times": {"this_property": ["r²SCAN single point with electric field gradients (36 atoms, 72 k-points): 21 s on 16 vCPUs (AMD EPYC).", "r²SCAN single point (36 atoms, 72 k-points): 30 s on 16 vCPUs (AMD EPYC).", "Together these used 14 vCPU-minutes."]}}